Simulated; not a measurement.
{"formula": "Ba2MnN3", "space_group": "Cmce", "property": "Bader charges", "method": {"name": "r²SCAN, with Bader's analysis of the density", "program": "our DFT code", "known_error": "In our tests on over 100 crystals, our DFT code's and VASP's mean charges of an element differed by 0.01 e in the median, and by about 0.3 e at most, in perchlorates, where our DFT code's match a calculation with all the electrons."}, "notes": ["Sites are numbered by element in the order of the structure's list, and are given only where an element's atoms differ by 0.05 e or more.", "A Bader charge is not an oxidation state: in a salt it's usually smaller, and in an alloy it also counts how the atoms share the space.", "Our own script averages the atoms' charges, and gives any maximum of the density on a bond between two like atoms of a non-metal or metalloid to those atoms.", "The remaining notes are on the crystal's structure and ground state.", "r²SCAN can choose the wrong magnetic order, or give one to a crystal that really has none."], "caution": "The crystal's structure or ground state is in some doubt; see the notes after the results.", "structure": {"cell": {"a": 5.773, "b": 11.524, "c": 12.835}, "sites": [["Ba", "8f", 0, 0.0592, 0.1442], ["Ba", "8f", 0, 0.141, 0.5793], ["Mn", "8f", 0, 0.2433, 0.3314], ["N", "8e", 0.25, 0.2718, 0.25], ["N", "8f", 0, 0.0963, 0.3649], ["N", "8f", 0, 0.1684, 0.9408]], "relaxed_in": "r²SCAN", "starting_structure": "a calculated one from the Alexandria database"}, "values": {"mean_charges_e": {"Ba": 1.41, "Mn": 1.52, "N": -1.44}, "charges_of_unlike_sites_e": {"N1": -1.41, "N2": -1.47, "N3": -1.45}, "mean_basin_volumes_Å3": {"Ba": 24.7, "Mn": 8.4, "N": 16.4}}, "ground_state": {"method": "r²SCAN", "program": "our DFT code", "energy_above_hull_meV_per_atom": 0, "magnetic_order": "antiferromagnetic"}, "notes_on_the_results": {"notes": ["The remaining notes are on the crystal's structure and ground state.", "Without a U, the gap in r²SCAN of a compound with moments on an open d shell can be several times too narrow."]}, "run_times": {"this_property": ["Our DFT code, r²SCAN single point with Bader charges (24 atoms, 120 k-points, spin-polarised): 65 s on 16 vCPUs (AMD EPYC)."]}}